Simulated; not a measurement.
{"formula": "C20H14N6PdS4", "space_group": "P-1", "property": "relaxed structure and formation energy", "method": {"name": "r²SCAN+rVV10", "program": "dft", "known_error": "On molecular and organic crystals with hydrogen in our tests, none with a Hubbard U, it put 14 formation energies 0.1 eV per atom below their measured enthalpies, and made volumes 5% too small, on average. Its competing phases and elements may have used any of our builds. Put on one zero, their energies agreed within 0.13 meV per atom in nine of ten, but about one magnetic run in fifty ended in another state."}, "notes": ["The hull is built from a list of measured and predicted phases of these elements, in the same method. Most of those were relaxed by a learned potential and then loosely by DFT, which in a few left the potential's cell as it was.", "In our tests the cohesive energies of 22 transition metals missed by 0.4 eV per atom on average, and a compound carries its elements' errors in proportion.", "The formation energy leaves out zero-point energy, which matters with so much hydrogen.", "The cohesive energy is relative to free atoms, and not to free molecules.", "An organic compound can lie far above the hull and still keep, since its bonds change only over high barriers.", "The groups are judged by their atoms' distances, and leave out bonds to metals.", "A label such as C1 counts that element's sites, in the structure's order.", "Our list of phases has no other structure of this formula, so none was compared."], "caution": "Some of these results are doubtful; see the notes after them.", "structure": {"cell": {"a": 6.357, "b": 7.414, "c": 11.079, "alpha": 87.32, "beta": 82.73, "gamma": 84.46}, "sites": [["Pd", "1a", 0, 0, 0], ["C", "2i", 0.0358, 0.5403, 0.1632], ["C", "2i", 0.0584, 0.4616, 0.944], ["C", "2i", 0.0752, 0.3835, 0.7338], ["C", "2i", 0.0892, 0.8172, 0.6102], ["C", "2i", 0.1062, 0.8656, 0.7301], ["C", "2i", 0.2685, 0.3841, 0.9408], ["C", "2i", 0.295, 0.8216, 0.7784], ["C", "2i", 0.3742, 0.311, 0.836], ["C", "2i", 0.4, 0.2409, 0.6221], ["C", "2i", 0.4672, 0.7201, 0.7125], ["N", "2i", 0.0782, 0.7747, 0.5119], ["N", "2i", 0.278, 0.3118, 0.7342], ["N", "2i", 0.3908, 0.3697, 0.337], ["H", "2i", 0.0067, 0.3779, 0.6495], ["H", "2i", 0.1962, 0.4822, 0.1707], ["H", "2i", 0.2893, 0.2039, 0.5623], ["H", "2i", 0.3535, 0.3747, 0.0196], ["H", "2i", 0.4939, 0.3465, 0.5782], ["H", "2i", 0.4932, 0.8753, 0.354], ["H", "2i", 0.4633, 0.75, 0.1704], ["S", "2i", 0.1176, 0.0309, 0.186], ["S", "2i", 0.3318, 0.8772, 0.924]], "relaxed_in": "r²SCAN+rVV10", "before_relaxation": {"source": "a measured one from the Crystallography Open Database", "space_group": "P-1", "cell": {"a": 6.559, "b": 7.659, "c": 11.158, "alpha": 87.8, "beta": 83.42, "gamma": 81.82}, "sites": [["Pd", "1a", 0, 0, 0], ["C", "2i", 0.0359, 0.539, 0.1619], ["C", "2i", 0.0567, 0.4589, 0.9445], ["C", "2i", 0.0727, 0.3841, 0.7361], ["C", "2i", 0.0833, 0.8086, 0.6138], ["C", "2i", 0.1002, 0.8589, 0.7347], ["C", "2i", 0.2596, 0.3769, 0.9413], ["C", "2i", 0.2859, 0.8135, 0.7821], ["C", "2i", 0.3632, 0.3027, 0.8375], ["C", "2i", 0.3915, 0.2332, 0.6254], ["C", "2i", 0.4571, 0.7103, 0.7154], ["N", "2i", 0.0721, 0.7677, 0.5183], ["N", "2i", 0.2704, 0.3084, 0.7366], ["N", "2i", 0.4059, 0.3778, 0.3346], ["H", "2i", 0.0271, 0.3592, 0.6554], ["H", "2i", 0.1736, 0.4958, 0.1755], ["H", "2i", 0.3037, 0.1947, 0.5804], ["H", "2i", 0.3312, 0.3743, 0.0133], ["H", "2i", 0.431, 0.3217, 0.5735], ["H", "2i", 0.4798, 0.8711, 0.3642], ["H", "2i", 0.4886, 0.7522, 0.1588], ["S", "2i", 0.1178, 0.0331, 0.1835], ["S", "2i", 0.3232, 0.8681, 0.9264]]}}, "values": {"formation_energy_eV_per_atom": 0.088, "energy_above_hull_meV_per_atom": 277, "cohesive_energy_eV_per_atom": 5.08, "band_gap_eV": 0.5, "gap_is_direct": false, "least_direct_gap_eV": 0.62, "density_g_per_cm3": 1.85, "volume_Å3_per_atom": 11.45, "magnetic_order": "none", "covalent_groups_of_non_metals_per_formula_unit": {"C12H14N2": 1, "C4N2S2": 2}, "dimensions_of_bonding": 0, "is_polar": false, "nearest_neighbours_Å": {"C–H": 1.08, "C–N": 1.16, "C–C": 1.37, "C–S": 1.73, "Pd–S": 2.29}, "neighbours": {"Pd": "4 S (2 at 2.29 and 2 at 2.31 Å) [PdS₄ square]", "C1 and C6": "1 H at 1.08 Å and 2 C at 1.37 to 1.40 Å (C–C–C 121°)", "C2": "3 C (2 at 1.40 and 1 at 1.47 Å)", "C3 and C8": "1 H at 1.08 Å, 1 N at 1.35 Å and 1 C at 1.37 to 1.38 Å (N–C–C 120 to 121°)", "C4 and C10": "1 N at 1.16 Å and 1 C at 1.41 Å (N–C–C 177 to 179°)", "C5 and C7": "2 C at 1.38 to 1.41 Å (119 to 121° apart) and 1 S at 1.73 Å", "C9": "3 H at 1.09 Å and 1 N at 1.47 Å", "N1 and N3": "1 C at 1.16 Å", "N2": "3 C (2 at 1.35 and 1 at 1.47 Å)", "H1, H2, H3, H4, H5, H6 and H7": "1 C at 1.08 to 1.09 Å", "S1 and S2": "1 C at 1.73 Å and 1 Pd at 2.29 to 2.31 Å (C–S–Pd 102°)"}, "lowest_mixture_of_other_formulas": [{"formula": "C", "share_of_atoms": 0.407}, {"formula": "(NH4)2S", "space_group": "Fm-3m", "share_of_atoms": 0.285, "formation_energy_eV_per_atom": -0.377, "structure_is_from": "OQMD"}, {"formula": "C3H6N6", "space_group": "P2_1/c", "share_of_atoms": 0.185, "formation_energy_eV_per_atom": -0.23}, {"formula": "PdS2", "space_group": "Pbca", "share_of_atoms": 0.067, "formation_energy_eV_per_atom": -0.343, "structure_is_from": "the Materials Project"}, {"formula": "(NH4)2S5", "space_group": "P2_1/c", "share_of_atoms": 0.056, "formation_energy_eV_per_atom": -0.3, "structure_is_from": "the Materials Project"}], "energy_above_that_mixture_meV_per_atom": 277}, "measured": ["Measured at 293 K: a = 6.559 Å, b = 7.659 Å, c = 11.158 Å, α = 87.80°, β = 83.42° and γ = 81.82° (Lemke et al., Acta Crystallographica C, 1993; COD 2001385). The relaxed volume is 6.5% smaller. In the measured cell, the relaxed fractional coordinates put every atom but H within 0.13 Å of its measured place, and every H within 0.49 Å. A measured place of H is often rough, above all where it was found with X-rays, which hardly see H and put it too near the atom that it is bonded to. One C atom's nearest N in the measured crystal lies at 1.14 Å, and in the relaxed one those two lie 1.16 Å apart. Either the calculation or the measurement may be at fault, since published coordinates are often much less sure than the cell.", "Measured: volume 12.25 Å³/atom (293 K, diffraction)."], "notes_on_the_results": {"notes": ["DFT reaches this structure both by itself and after a learned potential has taken the relaxation's first steps. No distortion of lower symmetry was looked for, except any that an order of spins or orbitals brings, so the crystal may be unstable against one.", "With a gap as narrow as this crystal's, r²SCAN+rVV10 can put the wrong valley lowest, as it does in Ge.", "Its volume ends 6% smaller than in the measured structure from which it began. The calculation leaves out thermal and zero-point expansion.", "The strongest bonds, judged by their lengths, form separate C₁₂H₁₄N₂ and PdC₈N₄S₄ groups, and the shortest contact between those is N–H at 2.31 Å. Between atoms other than H it is C–N at 3.26 Å.", "The formation energy is relative to fcc Pd (ferromagnetic in r²SCAN+rVV10, unlike the real metal; the moments lower that metal by about 10 meV per Pd atom), graphite, N₂ molecules, H₂ molecules and orthorhombic S₈.", "No moments survive from a start with parallel spins.", "The band gap is indirect, from the zone-boundary point k = (0, 0, 0.5) to the zone-boundary point k = (0.5, 0, 0). The least direct gap lies at a point near k = (0.17, 0.04, −0.45). Here k is in the reciprocal axes of the conventional cell.", "In our tests on crystals of molecules, so narrow a gap in r²SCAN+rVV10 was typically 25 to 40% narrower than HSE06's."]}, "run_times": {"relaxation_and_ground_state": ["The learned potential PET-MAD, first guess at the structure, which DFT may not use (45 atoms): 37 s on 4 vCPUs (AMD EPYC).", "r²SCAN+rVV10 single point, 5 runs (45 atoms): from 10 s (18 k-points, spin-polarised) to 30 s (80 k-points, spin-polarised) on 16 vCPUs (AMD EPYC), summing to 88 s.", "r²SCAN+rVV10 relaxation, 5 runs (45 atoms): from 9 s (18 k-points, 2 steps) to 49 s (36 k-points, 15 steps) on 16 vCPUs (AMD EPYC), summing to 1.9 min.", "r²SCAN+rVV10 single point with band energies, 2 runs (45 atoms, 48 k-points): 18 s (bands at 45 k-points) and 20 s (bands at 152 k-points) on 16 vCPUs (AMD EPYC).", "Together these used 66 vCPU-minutes."]}}